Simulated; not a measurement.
{"material": "amorphous Ba₃₀Si₃₀Zr₂₂La₁₈ oxide", "family": "optical oxide films and glasses", "design": {"base": "Ba", "second": "La", "second_percent": 18, "third": "Zr", "third_percent": 22, "fourth": "Si", "fourth_percent": 30}, "nominal_atomic_percent": {"Ba": 11.49, "La": 6.9, "O": 61.69, "Si": 11.49, "Zr": 8.43}, "method": "One cell of this glass, which learned potentials quenched from the melt and DFT then relaxed. One cell's values scatter about the glass's. Springs kept the hot anions from pairing. So fast a quench leaves more disorder than a real glass has, and the composition may really crystallise or unmix. VASP then calculated the cells in r²SCAN+rVV10 at one k-point, without spin. A cell counts as relaxed if no force is over 0.15 eV/Å. A learned potential proposes how the ions follow a strain or a field, and directions in which it slides are pinned. That can leave one cell's modulus a fifth too high. The moduli are Voigt's averages, an upper bound. Neighbours are counted within 1.32 times the cation's usual distance to its three nearest anions, and their means are over the cations. The mean bond length averages each kind of bond's median. The formation energy is from the elements' crystals and molecules, whose runs had their own cutoff and k-meshes, with no correction. The electrons' responses are plain r²SCAN's. The spectrum is of independent electrons on a finer mesh, with the empty bands raised by HSE06's shift. Tauc's line is fitted where α is 30,000 to 200,000 per cm, and no gap is given where it ends well below the cells' lowest transitions. The index is at 633 nm, from ε∞ in a finite field, with that spectrum's dispersion.", "check_against_measurements": {"summary": "Against measurements on dense films and bulk glasses of oxides and oxynitrides, this method's mean error, and its root-mean-square error in a change, were: density 1% low and 5% (45 cases); Young's modulus 18% low and 21% (29 cases); index 1% high and 3% (34 cases); dielectric constant κ 3% low and 37% (76 cases); Tauc gap 13% low and 23% (31 cases, and 1 with no value). Over amorphous materials of all sorts, they were 1% high and 2% for 50 bond lengths, and 1% high and 13% for 53 coordination numbers. No formation energy or thermal conductivity was compared.", "properties": {"density": {"bar": "met", "least_change_taken_as_resolved": "12%"}, "Young's modulus": {"bar": "missed, with an error in a change of 21% (23% among films), against a bar of 11% and 64% for predicting no change", "least_change_taken_as_resolved": "26%"}, "refractive index": {"bar": "missed, with an error in a change of 4.1% among films, against a bar of 3.5% and 19% for predicting no change", "least_change_taken_as_resolved": "7%"}, "dielectric constant κ": {"bar": "missed, with an error in a change of 37% (45% among films), against a bar of 15% and 90% for predicting no change", "least_change_taken_as_resolved": "57%"}, "Tauc gap": {"bar": "missed, with an error in a change of 23%, against a bar of 9% and 39% for predicting no change", "least_change_taken_as_resolved": "26%"}, "mean bond length": {"bar": "missed, with an error in a change of 2.7% among films, against a bar of 2% and 22% for predicting no change", "least_change_taken_as_resolved": "4%"}, "mean coordination number": {"bar": "missed, with an error in a change of 13% (15% among films), against a bar of 10% and 69% for predicting no change", "least_change_taken_as_resolved": "17%"}}}, "atoms_in_the_cell": {"Ba": 11, "La": 8, "O": 63, "Si": 11, "Zr": 9}, "density_g_per_cm3": 4.798, "youngs_modulus_gpa": 62.98, "mean_coordination": 6.051, "mean_bond_length_angstrom": 2.365, "formation_energy_ev_per_atom": -3.412, "bulk_modulus_gpa": 57.714, "shear_modulus_gpa": 23.89, "failures": [], "structure_from_the_learned_potential": {"cubic_cell_side_angstrom": 11.903, "positions_angstrom": {"Ba": [[1.064, 3.501, 0.288], [9.712, 7.259, 5.862], [7.644, 11.493, 3.598], [4.391, 8.728, 1.858], [10.296, 0.707, 0.446], [4.448, 3.633, 9.704], [9.62, 3.908, 8.781], [7.821, 3.512, 0.971], [7.161, 3.786, 4.383], [0.876, 6.501, 8.73], [10.003, 10.971, 8.239]], "La": [[6.831, 7.292, 10.135], [2.566, 10.309, 6.052], [3.538, 9.637, 10.253], [2.561, 1.803, 4.705], [5.717, 7.717, 5.487], [4.397, 0.907, 0.125], [1.638, 11.348, 1.98], [1.549, 6.592, 2.819]], "O": [[3.261, 6.311, 1.072], [2.324, 4.057, 6.277], [6.087, 7.303, 3.221], [0.146, 1.293, 2.485], [8.333, 6.047, 0.456], [0.357, 2.541, 5.117], [8.988, 2.479, 10.946], [8.6, 8.684, 3.076], [10.411, 4.535, 1.622], [2.54, 11.487, 4.11], [9.064, 1.671, 2.672], [11.406, 0.373, 9.981], [6.596, 5.207, 8.939], [7.168, 1.39, 5.173], [3.438, 10.681, 0.41], [2.112, 4.325, 2.97], [2.717, 0.702, 6.924], [3.685, 1.709, 2.466], [9.519, 9.695, 5.535], [4.51, 7.254, 10.825], [10.821, 10.155, 3.209], [1.5, 0.805, 11.724], [3.076, 8.232, 4.551], [3.534, 1.135, 9.647], [7.032, 5.867, 6.246], [3.857, 6.088, 5.557], [1.628, 10.693, 9.681], [7.489, 11.303, 7.399], [11.122, 7.702, 10.622], [2.577, 5.348, 10.467], [5.284, 9.85, 5.976], [3.746, 3.225, 0.271], [0.318, 6.433, 0.829], [9.004, 10.487, 1.252], [9.152, 6.437, 9.746], [10.132, 3.781, 4.249], [11.346, 5.871, 3.85], [7.351, 3.474, 7.083], [4.905, 4.436, 7.134], [0.245, 10.188, 5.616], [2.061, 7.852, 11.048], [5.131, 1.343, 7.628], [6.873, 8.415, 0.605], [6.51, 8.165, 7.816], [10.455, 8.248, 1.3], [8.73, 5.777, 3.278], [6.222, 11.318, 0.98], [10.331, 0.17, 4.95], [6.027, 9.85, 10.077], [5.824, 4.234, 2.253], [1.561, 8.847, 1.89], [1.267, 6.467, 5.445], [0.206, 10.522, 11.884], [10.462, 8.226, 8.158], [8.76, 9.008, 10.127], [4.114, 10.856, 8.216], [8.264, 11.85, 10.698], [4.373, 3.574, 4.671], [11.173, 4.68, 10.687], [11.24, 4.994, 6.975], [8.313, 1.579, 8.675], [6.409, 1.911, 10.733], [2.697, 7.947, 7.178]], "Si": [[6.517, 4.833, 7.383], [3.769, 0.587, 8.158], [3.833, 4.474, 5.887], [2.643, 7.221, 5.75], [10.754, 10.481, 4.886], [7.907, 1.48, 10.261], [3.117, 6.568, 11.371], [10.155, 5.004, 3.15], [0.792, 11.633, 10.687], [9.768, 9.399, 2.187], [9.838, 7.914, 9.599]], "Zr": [[0.325, 4.522, 5.419], [7.358, 10.3, 11.692], [0.436, 8.501, 0.293], [7.008, 1.383, 7.076], [7.661, 7.191, 2.063], [10.397, 5.99, 11.842], [10.709, 1.781, 3.821], [6.051, 10.072, 7.863], [3.951, 3.703, 2.204]]}}, "structure_relaxed_by_dft": {"cubic_cell_side_angstrom": 11.81, "positions_angstrom": {"Ba": [[1.054, 3.469, 0.232], [9.616, 7.171, 5.689], [7.699, 11.198, 3.728], [4.436, 9.365, 2.456], [10.135, 0.619, 0.458], [4.432, 3.66, 9.496], [9.478, 3.899, 8.751], [7.642, 3.437, 0.942], [7.165, 3.624, 4.311], [0.866, 6.391, 8.588], [9.893, 10.861, 8.196]], "La": [[6.802, 7.134, 10.172], [2.628, 10.322, 5.973], [3.548, 9.496, 10.312], [2.765, 1.929, 4.451], [5.551, 7.524, 5.717], [4.352, 0.998, 0.208], [1.454, 11.136, 1.996], [1.576, 6.559, 2.769]], "O": [[3.234, 5.999, 1.027], [2.374, 4.055, 6.234], [5.942, 7.602, 3.494], [0.138, 1.267, 2.384], [8.182, 5.944, 0.419], [0.506, 2.51, 4.909], [8.872, 2.419, 10.906], [8.549, 8.297, 3.004], [10.303, 4.43, 1.594], [2.847, 11.439, 3.887], [8.958, 1.7, 2.675], [11.334, 0.377, 9.915], [6.717, 5.072, 8.877], [7.041, 1.26, 5.119], [3.386, 10.615, 0.469], [2.258, 4.253, 2.975], [2.693, 0.743, 6.827], [4.161, 2.078, 2.419], [9.465, 9.645, 5.489], [4.509, 6.835, 10.599], [10.69, 9.945, 3.121], [1.499, 0.746, 11.713], [2.751, 8.309, 4.452], [3.375, 1.232, 9.596], [7.257, 5.873, 6.226], [3.606, 6.101, 5.172], [1.615, 10.504, 9.693], [7.395, 11.175, 7.372], [11.109, 7.616, 10.434], [2.42, 5.144, 10.344], [5.193, 9.753, 5.98], [3.98, 3.395, 0.193], [0.348, 6.332, 0.808], [8.853, 10.265, 1.274], [9.105, 6.368, 9.71], [10.088, 3.754, 4.282], [11.283, 5.806, 3.755], [7.152, 3.408, 6.904], [4.905, 4.9, 7.008], [0.349, 10.112, 5.402], [2.12, 7.662, 10.951], [5.034, 1.431, 7.635], [6.66, 8.274, 0.695], [6.398, 8.071, 7.89], [10.403, 8.094, 1.146], [8.599, 5.618, 3.241], [6.131, 11.226, 1.093], [10.29, 0.143, 4.822], [5.937, 9.749, 10.073], [5.94, 5.023, 2.199], [1.572, 8.735, 1.821], [1.078, 6.487, 5.574], [0.124, 10.411, 0.011], [10.324, 8.158, 8.024], [8.701, 8.922, 10.091], [4.049, 10.826, 8.237], [8.125, 11.7, 10.637], [4.525, 3.668, 4.68], [11.05, 4.615, 10.622], [11.154, 4.801, 6.952], [8.202, 1.565, 8.61], [6.301, 1.869, 10.667], [2.834, 7.903, 7.074]], "Si": [[6.573, 4.869, 7.296], [3.666, 0.644, 8.133], [3.825, 4.59, 5.785], [2.478, 7.257, 5.65], [10.711, 10.358, 4.776], [7.796, 1.425, 10.194], [3.097, 6.322, 11.23], [10.059, 4.93, 3.113], [0.785, 11.509, 10.645], [9.629, 9.105, 2.124], [9.766, 7.847, 9.493]], "Zr": [[0.331, 4.46, 5.372], [7.23, 10.149, 11.703], [0.467, 8.371, 0.195], [6.89, 1.337, 7.028], [7.207, 6.854, 2.126], [10.254, 5.941, 11.761], [10.663, 1.784, 3.755], [5.956, 9.978, 7.894], [4.088, 4.102, 2.04]]}}, "run_times": ["melt and quench on the learned potential PET-MAD-S 1.6 (with VASP's single points, to correct its pressure), 6 runs (97 to 104 atoms): 3,847 to 7,412 s each on 4 vCPUs (AMD EPYC, Intel Xeon).", "r²SCAN+rVV10 relaxation in VASP, 6 runs (97 to 104 atoms): 471 to 2,283 s each on 16 vCPUs (AMD EPYC, Intel Xeon).", "r²SCAN response to a field in VASP, 4 runs (97 to 104 atoms): 1,619 to 5,652 s each on 16 vCPUs (AMD EPYC, Intel Xeon).", "r²SCAN+rVV10 force constants in VASP, 4 runs (97 to 104 atoms): 1,097 to 1,646 s each on 16 vCPUs (AMD EPYC).", "r²SCAN+rVV10 elastic constants in VASP, 6 runs (97 to 104 atoms): 1,005 to 2,730 s each on 16 vCPUs (AMD EPYC).", "HSE06 levels in VASP, 4 runs (97 to 104 atoms): 403 to 542 s each on 16 vCPUs (AMD EPYC).", "r²SCAN optical spectrum in VASP, 4 runs (97 to 104 atoms): 1,519 to 3,029 s each on 16 vCPUs (AMD EPYC, Intel Xeon)."]}